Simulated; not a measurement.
{"formula": "LaNiScS3", "space_group": "P2_1/m", "property": "relaxed structure and formation energy", "method": {"name": "r²SCAN", "program": "dft", "known_error": "On magnetic metals in our tests, it missed measured formation enthalpies by 0.08 eV per atom and volumes by 2% on average. Its competing phases and elements may have used any of our builds. Put on one zero, their energies agreed within 0.13 meV per atom in nine of ten, but about one magnetic run in fifty ended in another state."}, "notes": ["A learned potential took the relaxation's first steps, and DFT finished it. No distortion of lower symmetry was looked for, except any that an order of spins or orbitals brings, so the crystal may be unstable against one.", "The hull is built from a list of measured and predicted phases of these elements, in the same method. Most of those were relaxed by a learned potential and then loosely by DFT, which in a few left the potential's cell as it was.", "In our tests the cohesive energies of 22 transition metals missed by 0.4 eV per atom on average, and a compound carries its elements' errors in proportion.", "The states at the Fermi level are averaged over about 0.1 eV.", "A label such as S1 counts that element's sites, in the structure's order.", "Our list of phases has no other structure of this formula, so none was compared."], "caution": "Some of these results are doubtful; see the notes after them.", "values": {"formation_energy_eV_per_atom": -1.911, "energy_above_hull_meV_per_atom": 83, "cohesive_energy_eV_per_atom": 5.49, "band_gap_eV": 0.0, "states_at_fermi_level_per_eV_per_atom": 0.18, "unenhanced_sommerfeld_coefficient_mJ_per_K2_per_mol_of_atoms": 0.41, "density_g_per_cm3": 4.74, "volume_Å3_per_atom": 19.76, "magnetic_order": "antiferromagnetic", "kind_of_order_is_decided_in_this_method": false, "net_moment_μB_per_formula_unit": 0.0, "dimensions_of_bonding": 3, "is_polar": false, "nearest_neighbours_Å": {"Ni–S": 2.25, "Sc–S": 2.5, "La–S": 2.92}, "neighbours": {"La": "7 S at 2.92 to 3.08 Å, 3 Ni (1 at 3.13 and 2 at 3.43 Å) and 2 La at 3.78 Å", "Ni": "4 S (1 at 2.25, 2 at 2.27 and 1 at 2.38 Å), 2 Ni at 2.62 Å, 2 Sc at 2.99 Å and 1 La at 3.13 Å [NiS₄ tetrahedron, angles 100 to 113°]", "Sc": "6 S at 2.50 to 2.66 Å and 2 Ni at 2.99 Å [ScS₆ octahedron, angles 85 to 94°]", "S1": "1 Ni at 2.25 Å, 2 Sc at 2.60 Å and 3 La (2 at 2.95 and 1 at 3.08 Å)", "S2": "3 Sc (2 at 2.63 and 1 at 2.66 Å) and 2 La at 2.93 Å", "S3": "3 Ni (2 at 2.27 and 1 at 2.38 Å), 1 Sc at 2.50 Å and 2 La at 2.92 Å"}, "shortest_distances_of_other_pairs_Å": {"Sc–Sc": 3.78, "La–Sc": 3.89}, "lowest_mixture_of_other_formulas": [{"formula": "LaScS3", "space_group": "Pnma", "share_of_atoms": 0.833, "formation_energy_eV_per_atom": -2.393, "structure_is_from": "the Materials Project"}, {"formula": "Ni", "share_of_atoms": 0.167}], "energy_above_that_mixture_meV_per_atom": 83}, "structure": {"cell": {"a": 7.797, "b": 3.782, "c": 8.304, "beta": 104.5}, "sites": [["La", "2e", 0.1908, 0.25, 0.2475], ["Ni", "2e", 0.0932, 0.25, 0.5912], ["Sc", "2e", 0.677, 0.25, 0.1691], ["S", "2e", 0.1052, 0.25, 0.8648], ["S", "2e", 0.5601, 0.25, 0.84], ["S", "2e", 0.7812, 0.25, 0.4793]], "relaxed_in": "r²SCAN", "before_relaxation": {"source": "a calculated one from the Alexandria database", "space_group": "P2_1/m", "cell": {"a": 7.776, "b": 3.786, "c": 8.335, "beta": 104.37}, "sites": [["La", "2e", 0.1901, 0.25, 0.2474], ["Ni", "2e", 0.0943, 0.25, 0.5936], ["Sc", "2e", 0.6772, 0.25, 0.1688], ["S", "2e", 0.1039, 0.25, 0.8664], ["S", "2e", 0.5613, 0.25, 0.8402], ["S", "2e", 0.7792, 0.25, 0.4797]]}}, "notes_on_the_results": {"notes": ["Through its 7 S, La shares faces with 2 La, edges with 2 La, 3 Ni and 4 Sc, and corners with 3 Ni and 6 Sc. Through its 4 S, Ni shares edges with 3 La, 2 Ni and 2 Sc, and corners with 3 La, 2 Ni (Ni–S–Ni 113°) and 1 Sc. Through its 6 S, Sc shares edges with 4 La, 2 Ni and 4 Sc, and corners with 6 La and 1 Ni.", "The formation energy is relative to double hcp La, ferromagnetic fcc Ni, hcp Sc (ferromagnetic in r²SCAN, unlike the real metal; the moments lower that metal by about 40 meV per Sc atom) and orthorhombic S₈.", "The magnetic order is undecided, since the lowest states are too close to rank with confidence. DFT often gives a metal weak moments that the real one lacks, so this one's may not be real.", "It has no gap, as the valence and conduction bands overlap, by at least 0.39 eV."]}, "run_times": {"relaxation_and_ground_state": ["The learned potential PET-OMat, first guess at the structure, which DFT may not use (12 atoms): 8 s on 4 vCPUs (AMD EPYC).", "r²SCAN single point, 4 runs (12 atoms): from 15 s (144 k-points, light settings) to 20 s (160 k-points, light settings) on 4 vCPUs (AMD EPYC), summing to 71 s.", "r²SCAN single point, 13 runs: from 10 s (12 atoms, 144 k-points, spin-polarised, light settings) to 40 s (24 atoms, 192 k-points, spin-polarised) on 16 vCPUs (AMD EPYC), summing to 5.3 min.", "r²SCAN relaxation, 3 runs: from 15 s (12 atoms, 168 k-points, 6 steps) to 91 s (24 atoms, 192 k-points, spin-polarised, 4 steps) on 16 vCPUs (AMD EPYC), summing to 2.8 min.", "r²SCAN single point with band energies, 3 runs (24 atoms, 192 k-points, spin-polarised): from 43 s (bands at 15 k-points) to 1.7 min (bands at 168 k-points) on 16 vCPUs (AMD EPYC), summing to 3.4 min.", "Together these used 3.1 vCPU-hours."]}}